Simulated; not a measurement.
{"formula": "C13H8AgF3N2O3S2", "space_group": "P-1", "property": "point defect", "of": {"defect": "N vacancy", "site_is_one_of": [["N", "2i", 0.2407, 0.1446, 0.4125], ["N", "2i", 0.3042, 0.5306, 0.3096]]}, "method": {"name": "r²SCAN+rVV10 supercell at one k-point, searched from several starting structures in PBEsol, corrected for its size, and set against HSE06's band edges", "program": "VASP 6.6.1, with our DFT code for the band edges and the permittivity, and pydefect 0.10.1 for the correction", "known_error": "Seven anion vacancies' levels were 0.6 eV from measured ones on average; formation energies were 0.5 eV off for Schottky and Frenkel pairs, nearly all in halides, and a like calculation of neutral oxygen vacancies was 0.8 eV off."}, "notes": ["Charges from +3 to −1 were calculated, in a supercell of 128 atoms whose images lie 11.4 Å apart. There, at one mean-value k-point, away from Γ, VASP relaxed 17 defect structures with PBEsol, and then, with r²SCAN+rVV10, the best at each charge that the defect held. A relaxation stops, often at its first step in the second functional, once it is predicted to gain under 4 meV more in the first or 8 meV in the second, and that gain is counted. One that runs out of steps may have up to 50 meV left. The size correction (after Kumagai and Oba) uses a static permittivity of 3.4 to 4.6 by axis.", "Only the nearest neighbours are listed, so longer bonds may be left out.", "The remaining notes are on the crystal's structure and ground state.", "r²SCAN+rVV10 puts Cu's and Ag's filled d levels too high, so such a compound's gap is typically 0.6 to 1.1 eV too narrow, and can close."], "caution": "Some of these results are doubtful; see the notes after them.", "values": {"stable_charges": null, "transition_levels": null, "formation_energy_with_fermi_level_at_valence_band_top_eV": null, "formation_energy_with_fermi_level_in_mid_gap_eV": null}, "structure": {"cell": {"a": 7.96, "b": 9.724, "c": 10.218, "alpha": 110.65, "beta": 100.42, "gamma": 97.08}, "sites": [["Ag", "2i", 0.2142, 0.3489, 0.3733], ["C", "2i", 0.0125, 0.9818, 0.1951], ["C", "2i", 0.0036, 0.7646, 0.3216], ["C", "2i", 0.1, 0.1565, 0.8742], ["C", "2i", 0.1054, 0.2633, 0.811], ["C", "2i", 0.1227, 0.0123, 0.3291], ["C", "2i", 0.1188, 0.9028, 0.3901], ["C", "2i", 0.2488, 0.5283, 0.1767], ["C", "2i", 0.3257, 0.6336, 0.1313], ["C", "2i", 0.3305, 0.1374, 0.5305], ["C", "2i", 0.3881, 0.7998, 0.833], ["C", "2i", 0.4377, 0.6383, 0.4013], ["C", "2i", 0.4667, 0.7437, 0.2255], ["C", "2i", 0.474, 0.2534, 0.6361], ["O", "2i", 0.1065, 0.6209, 0.8111], ["O", "2i", 0.113, 0.7081, 0.6149], ["O", "2i", 0.2898, 0.5266, 0.6436], ["N", "2i", 0.2407, 0.1446, 0.4125], ["N", "2i", 0.3042, 0.5306, 0.3096], ["H", "2i", 0.0147, 0.0667, 0.149], ["H", "2i", -0.0004, 0.682, 0.37], ["H", "2i", 0.1371, 0.4414, 0.1077], ["H", "2i", 0.187, 0.1818, 0.9781], ["H", "2i", 0.1964, 0.3701, 0.8654], ["H", "2i", 0.2735, 0.6295, 0.0243], ["H", "2i", 0.4743, 0.639, 0.5091], ["H", "2i", 0.4694, 0.1739, 0.8081], ["S", "2i", 0.2033, 0.6463, 0.7115], ["S", "2i", 0.2726, 0.9706, 0.5525], ["F", "2i", 0.3308, 0.9179, 0.9122], ["F", "2i", 0.4863, 0.7522, 0.9232], ["F", "2i", 0.4915, 0.8459, 0.7605]], "relaxed_in": "r²SCAN+rVV10", "starting_structure": "a measured one from the Crystallography Open Database"}, "ground_state": {"method": "r²SCAN+rVV10", "program": "our DFT code", "energy_above_hull_meV_per_atom": 294, "magnetic_order": "none"}, "notes_on_the_results": {"notes": ["The band edges are HSE06's, by our DFT code, 3.4 eV apart. Aligned by the mean electrostatic potential, HSE06's valence-band top lies 0.54 eV below r²SCAN+rVV10's, and its conduction-band bottom 0.39 eV above r²SCAN+rVV10's, whose gap is 2.48 eV with the supercell's settings. Unless it is said below, a deep level stays put while those edges move, so its depth changes by that edge's shift.", "The defect's levels aren't settled, since at a charge of +2, +1 and −1 a run didn't finish or didn't settle, and at a charge of +3 the whole cell rearranged. Started from the same rearrangement, the perfect supercell gains nothing that matters in PBEsol, so the rearrangement is the defect's own, and reaches too far for this cell.", "The study goes on without counting those runs of the defect, so none of the numbers below is settled. That leaves no calculated state at a charge of +3 and +2, though one there may be stable. It may lie far lower, so any formation energy below may be far too high, and any charge beyond those that were calculated is a guess. As the Fermi level rises through the gap, the defect's charge goes from +1 to 0, then −1. (+1/0) lies 0.78 eV above the valence-band top and 2.64 eV below the conduction-band bottom. (0/−1) lies 2.92 eV above the valence-band top and 0.49 eV below the conduction-band bottom.", "At a charge of +1, one H atom nearby moves 3.1 Å, and then has 1 C at 1.08 Å, while 3 other H atoms move 1.6 to 2.8 Å, and two C have formed a bond of 1.46 Å. At a charge of 0, with one unpaired electron, one H atom nearby moves 3.0 Å, and then has 1 C at 1.08 Å, while 3 other H atoms move 1.6 to 2.8 Å, and two C have formed a bond of 1.44 Å. At a charge of −1, one H atom nearby moves 2.7 Å, and then has 1 C at 1.08 Å, while 3 other H atoms move 1.4 to 2.6 Å, and two C have formed a bond of 1.41 Å.", "Formation energy, not settled: 2.64 eV with the Fermi level in mid-gap (1.86 eV at the valence-band top and 2.14 eV at the conduction-band bottom), with a chemical potential, counted from the element at 0 K, of −0.11 eV for N, in equilibrium with elemental C, solid CO₂ from the Materials Project, solid C₃H₃O₃N₃ from the Materials Project and solid NH₄HCO₃ from the Materials Project. By these energies the crystal can't form from F₂, H₂, N₂ and O₂ at 1000 K and 1 bar (−1.09 eV for F, −0.71 eV for H, −1.03 eV for N and −1.10 eV for O), so, of the growths that its competing phases allow, the one that needs the least of those gases is taken, whether or not it is the best. Under the conditions that favour it least, it costs 0.05 eV more. These energies put the crystal 294 meV per atom above its competing phases of other formulas, so it is taken as level with them, which narrows the chemical potentials' range or fixes them.", "At a charge of +1 the defect can capture an electron from the conduction-band bottom, which frees 2.64 eV. Its luminescence isn't settled, since its levels aren't, so these numbers are only for information. The atoms then move, by 2.2 amu^½ Å in mass-weighted distance, and give 0.34 eV to phonons, so the emission peaks at 2.30 eV. Of that relaxation, 0.14 eV is the correction for the cell's size, mostly for the ions' polarisation beyond it. The motion and its forces are only those within the cell. By the forces that set off that motion, the phonons' mean energy is 97 meV, and so the Huang–Rhys factor is 3.5. That makes the band 0.43 eV wide at half its height in the cold, and 0.44 eV at 300 K. The two states' parabolas cross 3.9 eV up, which is the classical barrier to capture without light. Any error in HSE06's gap passes into these energies.", "At a charge of +3, +2, +1 and −1 at least one starting structure didn't settle, or rearranged the whole cell, and is left out. It didn't settle on every site, so a lower one may have been missed.", "The remaining notes are on the crystal's structure and ground state.", "Its volume ends 6% smaller than in the measured structure from which it began. The calculation leaves out thermal and zero-point expansion."]}, "run_times": {"this_property": ["Our DFT code, r²SCAN single point, 2 runs (64 atoms): 12 s (18 k-points) and 35 s (80 k-points) on 16 vCPUs (AMD EPYC).", "Our DFT code, r²SCAN single point with band energies, 3 runs (64 atoms): from 25 s (36 k-points, bands at 4 k-points) to 35 s (18 k-points, bands at 65 k-points) on 16 vCPUs, summing to 86 s.", "Our DFT code, HSE06 single point with band energies (64 atoms, 12 k-points, bands at 2 k-points): 6.7 min on 32 vCPUs (Intel Xeon).", "Our DFT code, r²SCAN DFPT Γ-point phonons, permittivity and Born charges with their ground state (64 atoms, 36 k-points, further k-points of its own for the field's response): 3.7 min on 16 vCPUs (AMD EPYC).", "pydefect, finite-size charge corrections, 12 runs: 2 to 4 s each on 4 vCPUs, summing to 32 s.", "Its runs, timed or not, include those on the perfect crystal, and any on an element, but not those behind its hull of competing phases."]}}